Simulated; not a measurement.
{"formula": "Hf0.75Mn0.25B2", "space_group": "P6/mmm", "property": "random alloy", "of": {"alloy": "Hf1-xMnxB2", "x": 0.25}, "method": {"name": "r²SCAN on a special quasirandom cell of 60 atoms, at 0 K and without the entropy of mixing", "program": "The DFT code, and icet 4.0 for the arrangement", "known_error": "We have no test on such alloys, and in our tests on eight alloys of two metals, the mixing energy missed the measured or fitted one by 17 meV per atom on average, and by 48 in Cu–Au."}, "notes": ["In our tests on metals, r²SCAN made strong magnets' moments 14% too large on average, and gave moments to many that have no magnetic order, which can also shift a mixing energy.", "The distances are means over each shared site's 12 nearest atoms."], "structure": {"cell": {"a": 3.107, "c": 3.446}, "sites": [[{"Hf": 0.75, "Mn": 0.25}, "1a", 0, 0, 0], ["B", "2d", "1/3", "2/3", 0.5]], "relaxed_in": "r²SCAN", "starting_structure": "one between the relaxed HfB2 and MnB2, both begun in the structure of HfB2, which is a measured one from the Crystallography Open Database"}, "values": {"mixing_energy_meV_per_atom": 64.9, "interaction_parameter_eV_per_shared_site": 1.039, "formation_energy_eV_per_atom": -0.821, "net_spin_moment_μB_per_atom": null, "mean_sizes_of_spin_moments_in_atomic_spheres_μB": {"Mn": 3.45}, "density_g_per_cm3": 9.75, "volume_Å3_per_atom": 9.6, "volume_above_vegards_law_percent": 2.6, "mean_nearest_neighbour_distances_Å": {"Hf–B": 2.49, "Mn–B": 2.47}}, "ground_state": {"method": "r²SCAN", "program": "dft", "energy_above_hull_meV_per_atom": 65}, "notes_on_the_results": {"notes": ["The mixing energy takes the end members on the cell's own k-points, and would be 64.7 meV per atom with them on their usual meshes. In our tests on small cells of metals, the k-points left errors of up to 4 meV per atom in the mixing energy.", "The cell's spins were started in the antiferromagnetic order that was found for MnB2. No other start was tried, so a lower state may exist, and a real alloy's spins may be disordered. The mixing energy is taken from each end member's own lowest state, which for HfB2 has no moments.", "The cell's net moment of 0.05 μB per atom doesn't count as a value, since it depends on how this one arrangement shares the atoms between the two directions of spin.", "The structure is the supercell's average, in HfB2's symmetry, and the atoms lie up to 0.05 Å from its sites. A learned potential took the relaxation's first steps, and DFT finished it.", "The formation energy is relative to hcp Hf, antiferromagnetic δ-Mn (lower in r²SCAN than its usual form) and α-rhombohedral B."]}, "run_times": {"this_property": ["r²SCAN single point, 4 runs (3 atoms): from 4 s (448 k-points, spin-polarised) to 6 s (1,210 k-points, spin-polarised, light settings) on 4 vCPUs (AMD EPYC), summing to 19 s.", "r²SCAN relaxation, 2 runs (3 atoms, 5 steps): 5 s (1,584 k-points) and 15 s (8,379 k-points) on 4 vCPUs (AMD EPYC).", "r²SCAN single point with band energies (3 atoms, 1,617 k-points, bands at 500 k-points): 7 s on 4 vCPUs (AMD EPYC).", "r²SCAN single point with density of states (3 atoms, 5,508 k-points): 9 s on 4 vCPUs (AMD EPYC).", "r²SCAN+SOC single point with density of states (3 atoms, 5,508 k-points): 8 s on 16 vCPUs (AMD EPYC).", "The learned potential PET-OMat, first guess at the structure, which DFT may not use (3 atoms): 5 s on 4 vCPUs (AMD EPYC).", "r²SCAN single point, 13 runs: from 4 s (3 atoms, 8×8×8 k-mesh, spin-polarised) to 64 s (3 atoms, 3,600 k-points) on 4 vCPUs (Intel Xeon), summing to 2.5 min.", "r²SCAN single point, 2 runs (spin-polarised): 15 s (6 atoms, 1,800 k-points) and 7.5 min (60 atoms, 180 k-points) on 16 vCPUs (Intel Xeon).", "r²SCAN relaxation, 4 runs (spin-polarised): from 4 s (3 atoms, 9×9×9 k-mesh, 4 steps) to 13 s (3 atoms, 1,911 k-points, 9 steps) on 4 vCPUs (Intel Xeon), summing to 33 s.", "r²SCAN relaxation, 4 runs (spin-polarised): from 9 s (6 atoms, 792 k-points, 9 steps) to 5.1 min (60 atoms, 80 k-points, 5 steps) on 16 vCPUs (Intel Xeon), summing to 5.8 min.", "r²SCAN single point with band energies, 2 runs (6 atoms, 2,048 k-points, spin-polarised): 4 s (bands at 330 k-points) and 7 s (bands at 1,046 k-points) on 16 vCPUs (Intel Xeon).", "r²SCAN single point with band energies, 2 runs (6 atoms, 2,048 k-points, spin-polarised): 7 s (bands at 38 k-points) and 9 s (bands at 40 k-points) on 4 vCPUs (Intel Xeon).", "The learned potential PET-OMat, relaxations of the shaken end members, with the choice of their supercell (60 atoms): 16 s on 4 vCPUs (AMD EPYC).", "icet and the learned potential PET-OMat, search for a special quasirandom structure, and its relaxation to start DFT from (60 atoms): 21 s on 4 vCPUs (AMD EPYC).", "Together these used 4.0 vCPU-hours.", "Of these, the runs added for a random alloy's supercell (methods run: r²SCAN, a learned potential) used 4.0 vCPU-hours.", "A calculation may also rest on runs that weren't added for it.", "Its runs, timed or not, include those on its pure end members."]}}